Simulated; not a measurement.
{"material": "amorphous Hf₀.₆La₀.₄O₁.₅₄N₀.₁₇ on 4H-SiC", "family": "amorphous insulators on GaN and silicon carbide", "design": {"channel": "4H-SiC", "host": "Hf", "guest": "La", "share": 0.4, "nitrogen": 0.1}, "what": "one periodic stack of amorphous Hf₀.₆La₀.₄O₁.₅₄N₀.₁₇ and 4H-SiC(0001), with two interfaces", "formula": "Hf20La13C120H24N7O61Si120", "method": "Quenched from the melt with the learned potential PET-MAD, and partly relaxed in r²SCAN with the channel's inner planes held. The barriers use this stack's line-up, HSE06 edges for the channel, and dielectric-dependent PBE0 edges for the vibrating glass. The channel is two mirrored halves, whose backs are capped with hydrogen and face each other across a gap.", "check_against_measurements": {"summary": "Barriers for holes were compared with 18 photoemission values from three groups, mostly of simple oxides on GaN. A change of insulator within one group's values was 0.63 eV off, against 1.03 eV for predicting no change, but among the metal oxides alone it was hardly better than predicting no change. Barriers for electrons failed the same check (1.6 eV off, no better than no change), and oxynitrides, the interface's own dipole and the other properties are unchecked.", "properties": {"barrier for holes": {"bar": "missed, with an error in a change of 0.63 eV, where 0.5 was allowed and predicting no change gives 1.03", "least_change_taken_as_resolved": "0.65 eV"}}, "failed": {"barrier for electrons": "an error in a change of 1.63 eV, against a bar of 0.50 and 1.60 for predicting no change"}}, "known_limit": "Against 12 measured cases on GaN and SiC, ten of this method's conduction edges were within about 0.8 eV, as often high as low. MgO's was about 3 eV too low, and that of an oxide of Al and Ti 1.5 eV too high. So a change in the barrier for electrons between insulators was no better than predicting none.", "caveats": ["By our own rule, a cell is partly crystallised if its cations' strongest Bragg peak is over half a perfect crystal's. Glassy ones have 0.15 to 0.4 of it, and some lie between.", "The hybrid's gaps of these glasses can miss those of real films by about 2 eV either way. Silica's is 9.9 eV against a measured 8.9 (Afanas'ev and Stesmans, 2000), and MgO's barriers on GaN are 2.3 eV for holes and 0.1 for electrons, against a measured 1.2 and 2.8 (Supardan and colleagues, 2019)."], "against_photoemission": "This very pair wasn't compared. In the check's HfO₂ on 4H-SiC, the insulator's conduction edge over the channel's valence edge is 0.23 eV above one group's measured value, and the barrier for holes is 0.57 eV above one group's measured value. Nitrogen moves the valence edge, and this design may miss by another amount.", "quench_ps": 13.8, "partly_crystallised": false, "strongest_bragg_peak_of_the_cations": 0.273, "barriers_ev": {"electrons": 0.796, "holes": 0.907}, "r2scan_gap_at_one_k_point_ev": 2.196, "largest_force_left_ev_angstrom": 0.092, "structure_from_learned_potential": {"lattice_angstrom": [[9.228, 5.328, 0.0], [-9.228, 5.328, 0.0], [0.0, 0.0, 44.82]], "sites_fractional": [["Si", 0.9969, 0.5025, 0.6126], ["Si", 0.1629, 0.8371, 0.613], ["Si", 0.9892, 0.9958, 0.6117], ["Si", 0.165, 0.3336, 0.6039], ["Si", 0.3256, 0.6681, 0.6139], ["Si", 0.3365, 0.1661, 0.6134], ["Si", 0.5002, 0.5017, 0.6118], ["Si", 0.6606, 0.8321, 0.6112], ["Si", 0.4981, 0.9984, 0.6112], ["Si", 0.6648, 0.3325, 0.612], ["Si", 0.8303, 0.6661, 0.612], ["Si", 0.8299, 0.1653, 0.6114], ["C", 0.1624, 0.6687, 0.5981], ["C", 0.3317, 0.0008, 0.5979], ["C", 0.1653, 0.1643, 0.5993], ["C", 0.3326, 0.5018, 0.5982], ["C", 0.4946, 0.8307, 0.5975], ["C", 0.498, 0.3339, 0.5983], ["C", 0.6642, 0.6671, 0.5975], ["C", 0.8272, 0.9987, 0.5969], ["C", 0.6652, 0.1674, 0.5975], ["C", 0.8299, 0.4989, 0.5977], ["C", 0.9959, 0.8334, 0.5978], ["C", 0.9978, 0.334, 0.5979], ["Si", 0.1661, 0.6679, 0.556], ["Si", 0.3331, 0.9999, 0.5557], ["Si", 0.1668, 0.1655, 0.5551], ["Si", 0.334, 0.5013, 0.5549], ["Si", 0.4987, 0.8329, 0.5555], ["Si", 0.5, 0.3333, 0.5556], ["Si", 0.6666, 0.6669, 0.5554], ["Si", 0.8315, 0.999, 0.5551], ["Si", 0.6662, 0.1667, 0.5554], ["Si", 0.8328, 0.5001, 0.5556], ["Si", 0.999, 0.8327, 0.5556], ["Si", 0.9991, 0.3337, 0.5547], ["C", 0.1667, 0.5, 0.5413], ["C", 0.3333, 0.8333, 0.5413], ["C", 0.1667, 1.0, 0.5413], ["C", 0.3333, 0.3333, 0.5413], ["C", 0.5, 0.6667, 0.5413], ["C", 0.5, 0.1667, 0.5413], ["C", 0.6667, 0.5, 0.5413], ["C", 0.8333, 0.8333, 0.5413], ["C", 0.6667, 1.0, 0.5413], ["C", 0.8333, 0.3333, 0.5413], ["C", 0.0, 0.6667, 0.5413], ["C", 0.0, 0.1667, 0.5413], ["Si", 0.1667, 0.5, 0.4991], ["Si", 0.3333, 0.8333, 0.4991], ["Si", 0.1667, 1.0, 0.4991], ["Si", 0.3333, 0.3333, 0.4991], ["Si", 0.5, 0.6667, 0.4991], ["Si", 0.5, 0.1667, 0.4991], ["Si", 0.6667, 0.5, 0.4991], ["Si", 0.8333, 0.8333, 0.4991], ["Si", 0.6667, 1.0, 0.4991], ["Si", 0.8333, 0.3333, 0.4991], ["Si", 0.0, 0.6667, 0.4991], ["Si", 0.0, 0.1667, 0.4991], ["C", 0.1667, 0.6667, 0.485], ["C", 0.3333, 0.0, 0.485], ["C", 0.1667, 0.1667, 0.485], ["C", 0.3333, 0.5, 0.485], ["C", 0.5, 0.8333, 0.485], ["C", 0.5, 0.3333, 0.485], ["C", 0.6667, 0.6667, 0.485], ["C", 0.8333, 0.0, 0.485], ["C", 0.6667, 0.1667, 0.485], ["C", 0.8333, 0.5, 0.485], ["C", 0.0, 0.8333, 0.485], ["C", 0.0, 0.3333, 0.485], ["Si", 0.1667, 0.6667, 0.4429], ["Si", 0.3333, 0.0, 0.4429], ["Si", 0.1667, 0.1667, 0.4429], ["Si", 0.3333, 0.5, 0.4429], ["Si", 0.5, 0.8333, 0.4429], ["Si", 0.5, 0.3333, 0.4429], ["Si", 0.6667, 0.6667, 0.4429], ["Si", 0.8333, 0.0, 0.4429], ["Si", 0.6667, 0.1667, 0.4429], ["Si", 0.8333, 0.5, 0.4429], ["Si", 0.0, 0.8333, 0.4429], ["Si", 0.0, 0.3333, 0.4429], ["C", 1.0, 0.5, 0.429], ["C", 0.1667, 0.8333, 0.429], ["C", 0.0, 0.0, 0.429], ["C", 0.1667, 0.3333, 0.429], ["C", 0.3333, 0.6667, 0.429], ["C", 0.3333, 0.1667, 0.429], ["C", 0.5, 0.5, 0.429], ["C", 0.6667, 0.8333, 0.429], ["C", 0.5, 1.0, 0.429], ["C", 0.6667, 0.3333, 0.429], ["C", 0.8333, 0.6667, 0.429], ["C", 0.8333, 0.1667, 0.429], ["Si", 1.0, 0.5, 0.3867], ["Si", 0.1667, 0.8333, 0.3867], ["Si", 0.0, 0.0, 0.3867], ["Si", 0.1667, 0.3333, 0.3867], ["Si", 0.3333, 0.6667, 0.3867], ["Si", 0.3333, 0.1667, 0.3867], ["Si", 0.5, 0.5, 0.3867], ["Si", 0.6667, 0.8333, 0.3867], ["Si", 0.5, 1.0, 0.3867], ["Si", 0.6667, 0.3333, 0.3867], ["Si", 0.8333, 0.6667, 0.3867], ["Si", 0.8333, 0.1667, 0.3867], ["C", 0.1667, 0.6667, 0.3727], ["C", 0.3333, 0.0, 0.3727], ["C", 0.1667, 0.1667, 0.3727], ["C", 0.3333, 0.5, 0.3727], ["C", 0.5, 0.8333, 0.3727], ["C", 0.5, 0.3333, 0.3727], ["C", 0.6667, 0.6667, 0.3727], ["C", 0.8333, 0.0, 0.3727], ["C", 0.6667, 0.1667, 0.3727], ["C", 0.8333, 0.5, 0.3727], ["C", 0.0, 0.8333, 0.3727], ["C", 0.0, 0.3333, 0.3727], ["H", 0.1667, 0.6667, 0.3488], ["H", 0.3333, 0.0, 0.3488], ["H", 0.1667, 0.1667, 0.3488], ["H", 0.3333, 0.5, 0.3488], ["H", 0.5, 0.8333, 0.3488], ["H", 0.5, 0.3333, 0.3488], ["H", 0.6667, 0.6667, 0.3488], ["H", 0.8333, 0.0, 0.3488], ["H", 0.6667, 0.1667, 0.3488], ["H", 0.8333, 0.5, 0.3488], ["H", 0.0, 0.8333, 0.3488], ["H", 0.0, 0.3333, 0.3488], ["Si", 0.9997, 0.4998, 0.9996], ["Si", 0.1734, 0.8384, 0.999], ["Si", 0.9997, 0.0036, 0.0007], ["Si", 0.1664, 0.3358, 0.0006], ["Si", 0.3369, 0.6717, 0.0021], ["Si", 0.3352, 0.1705, 0.9995], ["Si", 0.4952, 0.502, 0.9995], ["Si", 0.6702, 0.8385, 0.9998], ["Si", 0.5024, 0.0017, 0.9992], ["Si", 0.6657, 0.3384, 0.0009], ["Si", 0.8457, 0.6713, 0.9992], ["Si", 0.8334, 0.1745, 0.0013], ["C", 0.1668, 0.6689, 0.0134], ["C", 0.3366, 0.0031, 0.0133], ["C", 0.1674, 0.1693, 0.0139], ["C", 0.3329, 0.5026, 0.0148], ["C", 0.5041, 0.8371, 0.0145], ["C", 0.4994, 0.3383, 0.0138], ["C", 0.6709, 0.6684, 0.0115], ["C", 0.8338, 0.0051, 0.0142], ["C", 0.6651, 0.1702, 0.014], ["C", 0.8357, 0.5027, 0.0142], ["C", 0.006, 0.8386, 0.0135], ["C", 0.0015, 0.3368, 0.0144], ["Si", 0.1663, 0.6671, 0.0561], ["Si", 0.3337, 0.0003, 0.0558], ["Si", 0.1667, 0.167, 0.0561], ["Si", 0.3333, 0.5001, 0.0566], ["Si", 0.501, 0.8343, 0.0565], ["Si", 0.4996, 0.3343, 0.0561], ["Si", 0.6675, 0.6666, 0.0554], ["Si", 0.8332, 0.0009, 0.0564], ["Si", 0.6659, 0.1669, 0.0563], ["Si", 0.8338, 0.5006, 0.0563], ["Si", 0.0014, 0.8342, 0.056], ["Si", 0.0003, 0.3341, 0.0565], ["C", 0.1667, 0.5, 0.0701], ["C", 0.3333, 0.8333, 0.0701], ["C", 0.1667, 1.0, 0.0701], ["C", 0.3333, 0.3333, 0.0701], ["C", 0.5, 0.6667, 0.0701], ["C", 0.5, 0.1667, 0.0701], ["C", 0.6667, 0.5, 0.0701], ["C", 0.8333, 0.8333, 0.0701], ["C", 0.6667, 1.0, 0.0701], ["C", 0.8333, 0.3333, 0.0701], ["C", 0.0, 0.6667, 0.0701], ["C", 0.0, 0.1667, 0.0701], ["Si", 0.1667, 0.5, 0.1124], ["Si", 0.3333, 0.8333, 0.1124], ["Si", 0.1667, 1.0, 0.1124], ["Si", 0.3333, 0.3333, 0.1124], ["Si", 0.5, 0.6667, 0.1124], ["Si", 0.5, 0.1667, 0.1124], ["Si", 0.6667, 0.5, 0.1124], ["Si", 0.8333, 0.8333, 0.1124], ["Si", 0.6667, 1.0, 0.1124], ["Si", 0.8333, 0.3333, 0.1124], ["Si", 0.0, 0.6667, 0.1124], ["Si", 0.0, 0.1667, 0.1124], ["C", 0.1667, 0.6667, 0.1264], ["C", 0.3333, 0.0, 0.1264], ["C", 0.1667, 0.1667, 0.1264], ["C", 0.3333, 0.5, 0.1264], ["C", 0.5, 0.8333, 0.1264], ["C", 0.5, 0.3333, 0.1264], ["C", 0.6667, 0.6667, 0.1264], ["C", 0.8333, 0.0, 0.1264], ["C", 0.6667, 0.1667, 0.1264], ["C", 0.8333, 0.5, 0.1264], ["C", 0.0, 0.8333, 0.1264], ["C", 0.0, 0.3333, 0.1264], ["Si", 0.1667, 0.6667, 0.1685], ["Si", 0.3333, 0.0, 0.1685], ["Si", 0.1667, 0.1667, 0.1685], ["Si", 0.3333, 0.5, 0.1685], ["Si", 0.5, 0.8333, 0.1685], ["Si", 0.5, 0.3333, 0.1685], ["Si", 0.6667, 0.6667, 0.1685], ["Si", 0.8333, 0.0, 0.1685], ["Si", 0.6667, 0.1667, 0.1685], ["Si", 0.8333, 0.5, 0.1685], ["Si", 0.0, 0.8333, 0.1685], ["Si", 0.0, 0.3333, 0.1685], ["C", 1.0, 0.5, 0.1825], ["C", 0.1667, 0.8333, 0.1825], ["C", 0.0, 0.0, 0.1825], ["C", 0.1667, 0.3333, 0.1825], ["C", 0.3333, 0.6667, 0.1825], ["C", 0.3333, 0.1667, 0.1825], ["C", 0.5, 0.5, 0.1825], ["C", 0.6667, 0.8333, 0.1825], ["C", 0.5, 1.0, 0.1825], ["C", 0.6667, 0.3333, 0.1825], ["C", 0.8333, 0.6667, 0.1825], ["C", 0.8333, 0.1667, 0.1825], ["Si", 1.0, 0.5, 0.2247], ["Si", 0.1667, 0.8333, 0.2247], ["Si", 0.0, 0.0, 0.2247], ["Si", 0.1667, 0.3333, 0.2247], ["Si", 0.3333, 0.6667, 0.2247], ["Si", 0.3333, 0.1667, 0.2247], ["Si", 0.5, 0.5, 0.2247], ["Si", 0.6667, 0.8333, 0.2247], ["Si", 0.5, 1.0, 0.2247], ["Si", 0.6667, 0.3333, 0.2247], ["Si", 0.8333, 0.6667, 0.2247], ["Si", 0.8333, 0.1667, 0.2247], ["C", 0.1667, 0.6667, 0.2388], ["C", 0.3333, 0.0, 0.2388], ["C", 0.1667, 0.1667, 0.2388], ["C", 0.3333, 0.5, 0.2388], ["C", 0.5, 0.8333, 0.2388], ["C", 0.5, 0.3333, 0.2388], ["C", 0.6667, 0.6667, 0.2388], ["C", 0.8333, 0.0, 0.2388], ["C", 0.6667, 0.1667, 0.2388], ["C", 0.8333, 0.5, 0.2388], ["C", 0.0, 0.8333, 0.2388], ["C", 0.0, 0.3333, 0.2388], ["H", 0.1667, 0.6667, 0.2627], ["H", 0.3333, 0.0, 0.2627], ["H", 0.1667, 0.1667, 0.2627], ["H", 0.3333, 0.5, 0.2627], ["H", 0.5, 0.8333, 0.2627], ["H", 0.5, 0.3333, 0.2627], ["H", 0.6667, 0.6667, 0.2627], ["H", 0.8333, 0.0, 0.2627], ["H", 0.6667, 0.1667, 0.2627], ["H", 0.8333, 0.5, 0.2627], ["H", 0.0, 0.8333, 0.2627], ["H", 0.0, 0.3333, 0.2627], ["La", 0.4669, 0.8796, 0.7336], ["O", 0.3182, 0.6408, 0.7125], ["La", 0.9124, 0.3557, 0.811], ["O", 0.4426, 0.4063, 0.8152], ["O", 0.6404, 0.5824, 0.8831], ["O", 0.4601, 0.1006, 0.844], ["Hf", 0.2464, 0.9388, 0.8628], ["O", 0.0838, 0.3658, 0.7739], ["O", 0.3496, 0.0148, 0.7096], ["O", 0.7227, 0.2878, 0.7735], ["Hf", 0.5027, 0.1364, 0.6789], ["La", 0.5066, 0.9142, 0.8132], ["O", 0.3351, 0.173, 0.9636], ["O", 0.831, 0.1882, 0.9646], ["Hf", 0.8381, 0.0317, 0.9374], ["Hf", 0.7527, 0.0118, 0.6788], ["O", 0.5632, 0.5637, 0.7043], ["O", 0.489, 0.7269, 0.9097], ["N", 0.3798, 0.2082, 0.7646], ["La", 0.1145, 0.6647, 0.6822], ["N", 0.6501, 0.9654, 0.8565], ["Hf", 0.9279, 0.898, 0.8081], ["O", 0.6662, 0.3469, 0.9644], ["Hf", 0.8413, 0.4707, 0.7463], ["O", 0.6136, 0.8282, 0.7042], ["O", 0.3983, 0.9552, 0.8976], ["Hf", 0.4499, 0.3814, 0.7342], ["O", 0.2415, 0.1158, 0.8757], ["O", 0.6414, 0.0907, 0.7011], ["O", 0.9895, 0.494, 0.9628], ["La", 0.246, 0.5631, 0.862], ["N", 0.2919, 0.8705, 0.7738], ["O", 0.6071, 0.2786, 0.9019], ["O", 0.2985, 0.7944, 0.8392], ["N", 0.0795, 0.8579, 0.8302], ["O", 0.5092, 0.5146, 0.6489], ["N", 0.6291, 0.4922, 0.7639], ["O", 0.0468, 0.5663, 0.8375], ["O", 0.3188, 0.4262, 0.8988], ["O", 0.0706, 0.9986, 0.7737], ["La", 0.4634, 0.3465, 0.867], ["O", 0.2374, 0.315, 0.7157], ["O", 0.1573, 0.8494, 0.6491], ["O", 0.6509, 0.8292, 0.6486], ["O", 0.3457, 0.1634, 0.6503], ["O", 0.8323, 0.1641, 0.6474], ["Hf", 0.6365, 0.7787, 0.8695], ["O", 0.819, 0.263, 0.8594], ["O", 0.4937, 0.6749, 0.8331], ["N", 0.9565, 0.595, 0.7792], ["O", 0.1286, 0.3458, 0.8406], ["La", 0.6824, 0.6479, 0.9328], ["O", 0.9889, 0.4981, 0.6484], ["Hf", 0.2334, 0.995, 0.7511], ["La", 0.1321, 0.0654, 0.6842], ["O", 0.784, 0.8739, 0.906], ["O", 0.1699, 0.3459, 0.9639], ["O", 0.0932, 0.812, 0.8982], ["Hf", 0.4762, 0.6633, 0.6763], ["O", 0.901, 0.0177, 0.7054], ["O", 0.5208, 0.7811, 0.7743], ["Hf", 0.0446, 0.6648, 0.933], ["O", 0.7332, 0.1206, 0.9131], ["Hf", 0.5692, 0.3292, 0.7926], ["La", 0.9358, 0.1276, 0.8659], ["La", 0.1955, 0.2555, 0.7961], ["O", 0.973, 0.9974, 0.6474], ["O", 0.8304, 0.5826, 0.7092], ["O", 0.7571, 0.7703, 0.7832], ["O", 0.0056, 0.4622, 0.7229], ["Hf", 0.541, 0.6139, 0.7905], ["O", 0.8763, 0.6781, 0.9624], ["O", 0.811, 0.8086, 0.8466], ["O", 0.1817, 0.8346, 0.9613], ["O", 0.6509, 0.3286, 0.6493], ["O", 0.5535, 0.3171, 0.7038], ["O", 0.986, 0.0017, 0.9641], ["Hf", 0.6176, 0.1233, 0.8744], ["O", 0.0664, 0.882, 0.7193], ["O", 0.817, 0.6527, 0.6484], ["O", 0.8722, 0.5127, 0.9105], ["Hf", 0.1826, 0.4505, 0.735], ["O", 0.369, 0.4904, 0.7619], ["La", 0.8626, 0.6129, 0.8592], ["Hf", 0.7646, 0.3156, 0.9314], ["Hf", 0.6764, 0.5013, 0.6766], ["O", 0.6814, 0.8482, 0.963], ["O", 0.6908, 0.4139, 0.8314], ["Hf", 0.1312, 0.7344, 0.8043], ["O", 0.9453, 0.0874, 0.815], ["O", 0.0186, 0.1475, 0.9143], ["O", 0.4734, 0.5079, 0.9623], ["O", 0.3456, 0.6782, 0.9654], ["O", 0.5008, 0.9864, 0.9627], ["O", 0.2071, 0.6292, 0.9173], ["Hf", 0.4075, 0.8372, 0.9307], ["Hf", 0.3018, 0.5015, 0.9371], ["N", 0.3198, 0.6601, 0.6513], ["La", 0.1785, 0.0645, 0.9274], ["La", 0.8215, 0.7934, 0.7308], ["O", 0.5072, 0.0053, 0.6474]]}, "structure_after_r2scan": {"lattice_angstrom": [[9.228, 5.328, 0.0], [-9.228, 5.328, 0.0], [0.0, 0.0, 44.82]], "sites_fractional": [["Si", 0.9984, 0.5012, 0.613], ["Si", 0.1647, 0.8347, 0.6132], ["Si", 0.9909, 0.9956, 0.6118], ["Si", 0.1658, 0.3323, 0.6045], ["Si", 0.3304, 0.6654, 0.614], ["Si", 0.3386, 0.166, 0.6129], ["Si", 0.503, 0.4982, 0.6111], ["Si", 0.6621, 0.8296, 0.6102], ["Si", 0.4973, 0.9961, 0.6109], ["Si", 0.6664, 0.3291, 0.6115], ["Si", 0.8311, 0.6642, 0.6121], ["Si", 0.829, 0.1611, 0.6122], ["C", 0.1653, 0.6669, 0.5986], ["C", 0.3316, 0.9987, 0.5976], ["C", 0.1657, 0.1633, 0.599], ["C", 0.3342, 0.499, 0.5979], ["C", 0.4963, 0.8296, 0.5973], ["C", 0.5008, 0.3319, 0.5976], ["C", 0.6659, 0.6652, 0.5969], ["C", 0.8291, 0.9973, 0.5967], ["C", 0.6658, 0.1644, 0.5973], ["C", 0.8316, 0.4976, 0.5978], ["C", 0.9974, 0.8323, 0.5982], ["C", 0.9976, 0.3316, 0.5984], ["Si", 0.1667, 0.6676, 0.5563], ["Si", 0.333, 0.9995, 0.5557], ["Si", 0.1668, 0.1655, 0.5551], ["Si", 0.3341, 0.5007, 0.5549], ["Si", 0.4987, 0.8326, 0.5555], ["Si", 0.5006, 0.3328, 0.5555], ["Si", 0.667, 0.6664, 0.5552], ["Si", 0.8318, 0.9989, 0.5552], ["Si", 0.6664, 0.166, 0.5554], ["Si", 0.8331, 0.5, 0.5557], ["Si", 0.9991, 0.8326, 0.5559], ["Si", 0.9989, 0.3332, 0.555], ["C", 0.1667, 0.5, 0.5413], ["C", 0.3333, 0.8333, 0.5413], ["C", 0.1667, 1.0, 0.5413], ["C", 0.3333, 0.3333, 0.5413], ["C", 0.5, 0.6667, 0.5413], ["C", 0.5, 0.1667, 0.5413], ["C", 0.6667, 0.5, 0.5413], ["C", 0.8333, 0.8333, 0.5413], ["C", 0.6667, 1.0, 0.5413], ["C", 0.8333, 0.3333, 0.5413], ["C", 0.0, 0.6667, 0.5413], ["C", 0.0, 0.1667, 0.5413], ["Si", 0.1667, 0.5, 0.4991], ["Si", 0.3333, 0.8333, 0.4991], ["Si", 0.1667, 1.0, 0.4991], ["Si", 0.3333, 0.3333, 0.4991], ["Si", 0.5, 0.6667, 0.4991], ["Si", 0.5, 0.1667, 0.4991], ["Si", 0.6667, 0.5, 0.4991], ["Si", 0.8333, 0.8333, 0.4991], ["Si", 0.6667, 1.0, 0.4991], ["Si", 0.8333, 0.3333, 0.4991], ["Si", 0.0, 0.6667, 0.4991], ["Si", 0.0, 0.1667, 0.4991], ["C", 0.1667, 0.6667, 0.485], ["C", 0.3333, 0.0, 0.485], ["C", 0.1667, 0.1667, 0.485], ["C", 0.3333, 0.5, 0.485], ["C", 0.5, 0.8333, 0.485], ["C", 0.5, 0.3333, 0.485], ["C", 0.6667, 0.6667, 0.485], ["C", 0.8333, 0.0, 0.485], ["C", 0.6667, 0.1667, 0.485], ["C", 0.8333, 0.5, 0.485], ["C", 0.0, 0.8333, 0.485], ["C", 0.0, 0.3333, 0.485], ["Si", 0.1667, 0.6667, 0.4429], ["Si", 0.3333, 0.0, 0.4429], ["Si", 0.1667, 0.1667, 0.4429], ["Si", 0.3333, 0.5, 0.4429], ["Si", 0.5, 0.8333, 0.4429], ["Si", 0.5, 0.3333, 0.4429], ["Si", 0.6667, 0.6667, 0.4429], ["Si", 0.8333, 0.0, 0.4429], ["Si", 0.6667, 0.1667, 0.4429], ["Si", 0.8333, 0.5, 0.4429], ["Si", 0.0, 0.8333, 0.4429], ["Si", 0.0, 0.3333, 0.4429], ["C", 1.0, 0.5, 0.429], ["C", 0.1667, 0.8333, 0.429], ["C", 0.0, 0.0, 0.429], ["C", 0.1667, 0.3333, 0.429], ["C", 0.3333, 0.6667, 0.429], ["C", 0.3333, 0.1667, 0.429], ["C", 0.5, 0.5, 0.429], ["C", 0.6667, 0.8333, 0.429], ["C", 0.5, 1.0, 0.429], ["C", 0.6667, 0.3333, 0.429], ["C", 0.8333, 0.6667, 0.429], ["C", 0.8333, 0.1667, 0.429], ["Si", 1.0, 0.5, 0.3867], ["Si", 0.1667, 0.8333, 0.3867], ["Si", 0.0, 0.0, 0.3867], ["Si", 0.1667, 0.3333, 0.3867], ["Si", 0.3333, 0.6667, 0.3867], ["Si", 0.3333, 0.1667, 0.3867], ["Si", 0.5, 0.5, 0.3867], ["Si", 0.6667, 0.8333, 0.3867], ["Si", 0.5, 1.0, 0.3867], ["Si", 0.6667, 0.3333, 0.3867], ["Si", 0.8333, 0.6667, 0.3867], ["Si", 0.8333, 0.1667, 0.3867], ["C", 0.1667, 0.6667, 0.3727], ["C", 0.3333, 0.0, 0.3727], ["C", 0.1667, 0.1667, 0.3727], ["C", 0.3333, 0.5, 0.3727], ["C", 0.5, 0.8333, 0.3727], ["C", 0.5, 0.3333, 0.3727], ["C", 0.6667, 0.6667, 0.3727], ["C", 0.8333, 0.0, 0.3727], ["C", 0.6667, 0.1667, 0.3727], ["C", 0.8333, 0.5, 0.3727], ["C", 0.0, 0.8333, 0.3727], ["C", 0.0, 0.3333, 0.3727], ["H", 0.1667, 0.6667, 0.3488], ["H", 0.3333, 0.0, 0.3488], ["H", 0.1667, 0.1667, 0.3488], ["H", 0.3333, 0.5, 0.3488], ["H", 0.5, 0.8333, 0.3488], ["H", 0.5, 0.3333, 0.3488], ["H", 0.6667, 0.6667, 0.3488], ["H", 0.8333, 0.0, 0.3488], ["H", 0.6667, 0.1667, 0.3488], ["H", 0.8333, 0.5, 0.3488], ["H", 0.0, 0.8333, 0.3488], ["H", 0.0, 0.3333, 0.3488], ["Si", 0.9983, 0.4964, 0.0002], ["Si", 0.1675, 0.8324, 0.9987], ["Si", 0.0025, 1.0, 0.0018], ["Si", 0.1683, 0.3353, 0.9998], ["Si", 0.3365, 0.6706, 0.9991], ["Si", 0.3348, 0.1682, 0.9993], ["Si", 0.4981, 0.5016, 0.0001], ["Si", 0.6673, 0.8357, 0.9997], ["Si", 0.5001, 0.001, 0.9997], ["Si", 0.6677, 0.3367, 0.0006], ["Si", 0.8409, 0.6696, 0.0002], ["Si", 0.8362, 0.1704, 0.0006], ["C", 0.1672, 0.6659, 0.0128], ["C", 0.3333, 0.9998, 0.0133], ["C", 0.1685, 0.1689, 0.014], ["C", 0.334, 0.5033, 0.014], ["C", 0.5013, 0.8348, 0.0139], ["C", 0.5008, 0.3359, 0.0135], ["C", 0.6692, 0.6684, 0.0128], ["C", 0.8341, 0.0016, 0.0139], ["C", 0.6674, 0.1687, 0.0135], ["C", 0.8348, 0.5007, 0.0145], ["C", 0.0044, 0.8349, 0.0146], ["C", 0.0019, 0.3338, 0.0144], ["Si", 0.1668, 0.6665, 0.0556], ["Si", 0.3327, 0.9995, 0.0557], ["Si", 0.1671, 0.1672, 0.056], ["Si", 0.3333, 0.5008, 0.056], ["Si", 0.4999, 0.8332, 0.056], ["Si", 0.5, 0.3338, 0.0559], ["Si", 0.6671, 0.6669, 0.0557], ["Si", 0.8331, 0.0002, 0.0562], ["Si", 0.6666, 0.1669, 0.056], ["Si", 0.8335, 0.5, 0.0563], ["Si", 0.0013, 0.8335, 0.0563], ["Si", 0.0004, 0.3333, 0.0563], ["C", 0.1667, 0.5, 0.0701], ["C", 0.3333, 0.8333, 0.0701], ["C", 0.1667, 1.0, 0.0701], ["C", 0.3333, 0.3333, 0.0701], ["C", 0.5, 0.6667, 0.0701], ["C", 0.5, 0.1667, 0.0701], ["C", 0.6667, 0.5, 0.0701], ["C", 0.8333, 0.8333, 0.0701], ["C", 0.6667, 1.0, 0.0701], ["C", 0.8333, 0.3333, 0.0701], ["C", 0.0, 0.6667, 0.0701], ["C", 0.0, 0.1667, 0.0701], ["Si", 0.1667, 0.5, 0.1124], ["Si", 0.3333, 0.8333, 0.1124], ["Si", 0.1667, 1.0, 0.1124], ["Si", 0.3333, 0.3333, 0.1124], ["Si", 0.5, 0.6667, 0.1124], ["Si", 0.5, 0.1667, 0.1124], ["Si", 0.6667, 0.5, 0.1124], ["Si", 0.8333, 0.8333, 0.1124], ["Si", 0.6667, 1.0, 0.1124], ["Si", 0.8333, 0.3333, 0.1124], ["Si", 0.0, 0.6667, 0.1124], ["Si", 0.0, 0.1667, 0.1124], ["C", 0.1667, 0.6667, 0.1264], ["C", 0.3333, 0.0, 0.1264], ["C", 0.1667, 0.1667, 0.1264], ["C", 0.3333, 0.5, 0.1264], ["C", 0.5, 0.8333, 0.1264], ["C", 0.5, 0.3333, 0.1264], ["C", 0.6667, 0.6667, 0.1264], ["C", 0.8333, 0.0, 0.1264], ["C", 0.6667, 0.1667, 0.1264], ["C", 0.8333, 0.5, 0.1264], ["C", 0.0, 0.8333, 0.1264], ["C", 0.0, 0.3333, 0.1264], ["Si", 0.1667, 0.6667, 0.1685], ["Si", 0.3333, 0.0, 0.1685], ["Si", 0.1667, 0.1667, 0.1685], ["Si", 0.3333, 0.5, 0.1685], ["Si", 0.5, 0.8333, 0.1685], ["Si", 0.5, 0.3333, 0.1685], ["Si", 0.6667, 0.6667, 0.1685], ["Si", 0.8333, 0.0, 0.1685], ["Si", 0.6667, 0.1667, 0.1685], ["Si", 0.8333, 0.5, 0.1685], ["Si", 0.0, 0.8333, 0.1685], ["Si", 0.0, 0.3333, 0.1685], ["C", 1.0, 0.5, 0.1825], ["C", 0.1667, 0.8333, 0.1825], ["C", 0.0, 0.0, 0.1825], ["C", 0.1667, 0.3333, 0.1825], ["C", 0.3333, 0.6667, 0.1825], ["C", 0.3333, 0.1667, 0.1825], ["C", 0.5, 0.5, 0.1825], ["C", 0.6667, 0.8333, 0.1825], ["C", 0.5, 1.0, 0.1825], ["C", 0.6667, 0.3333, 0.1825], ["C", 0.8333, 0.6667, 0.1825], ["C", 0.8333, 0.1667, 0.1825], ["Si", 1.0, 0.5, 0.2247], ["Si", 0.1667, 0.8333, 0.2247], ["Si", 0.0, 0.0, 0.2247], ["Si", 0.1667, 0.3333, 0.2247], ["Si", 0.3333, 0.6667, 0.2247], ["Si", 0.3333, 0.1667, 0.2247], ["Si", 0.5, 0.5, 0.2247], ["Si", 0.6667, 0.8333, 0.2247], ["Si", 0.5, 1.0, 0.2247], ["Si", 0.6667, 0.3333, 0.2247], ["Si", 0.8333, 0.6667, 0.2247], ["Si", 0.8333, 0.1667, 0.2247], ["C", 0.1667, 0.6667, 0.2388], ["C", 0.3333, 0.0, 0.2388], ["C", 0.1667, 0.1667, 0.2388], ["C", 0.3333, 0.5, 0.2388], ["C", 0.5, 0.8333, 0.2388], ["C", 0.5, 0.3333, 0.2388], ["C", 0.6667, 0.6667, 0.2388], ["C", 0.8333, 0.0, 0.2388], ["C", 0.6667, 0.1667, 0.2388], ["C", 0.8333, 0.5, 0.2388], ["C", 0.0, 0.8333, 0.2388], ["C", 0.0, 0.3333, 0.2388], ["H", 0.1667, 0.6667, 0.2627], ["H", 0.3333, 0.0, 0.2627], ["H", 0.1667, 0.1667, 0.2627], ["H", 0.3333, 0.5, 0.2627], ["H", 0.5, 0.8333, 0.2627], ["H", 0.5, 0.3333, 0.2627], ["H", 0.6667, 0.6667, 0.2627], ["H", 0.8333, 0.0, 0.2627], ["H", 0.6667, 0.1667, 0.2627], ["H", 0.8333, 0.5, 0.2627], ["H", 0.0, 0.8333, 0.2627], ["H", 0.0, 0.3333, 0.2627], ["La", 0.5114, 0.8621, 0.7335], ["O", 0.3467, 0.626, 0.7124], ["La", 0.9343, 0.3296, 0.8112], ["O", 0.476, 0.3803, 0.8151], ["O", 0.6677, 0.5559, 0.879], ["O", 0.4899, 0.0756, 0.8454], ["Hf", 0.2776, 0.9107, 0.8633], ["O", 0.1095, 0.3479, 0.7734], ["O", 0.3972, 0.0045, 0.7101], ["O", 0.754, 0.2653, 0.7718], ["Hf", 0.5581, 0.1288, 0.681], ["La", 0.5384, 0.8896, 0.8131], ["O", 0.3355, 0.1692, 0.9634], ["O", 0.8411, 0.1769, 0.9634], ["Hf", 0.8563, 0.008, 0.9375], ["Hf", 0.7983, 0.9892, 0.6773], ["O", 0.568, 0.5346, 0.7029], ["O", 0.5024, 0.6896, 0.9082], ["N", 0.4072, 0.1856, 0.7645], ["La", 0.1387, 0.6555, 0.6831], ["N", 0.6858, 0.9469, 0.8563], ["Hf", 0.9622, 0.8737, 0.8091], ["O", 0.6748, 0.3445, 0.9634], ["Hf", 0.8692, 0.4471, 0.7444], ["O", 0.6533, 0.8091, 0.7023], ["O", 0.4251, 0.9211, 0.8981], ["Hf", 0.4746, 0.3609, 0.7337], ["O", 0.2619, 0.0825, 0.8763], ["O", 0.6852, 0.071, 0.7008], ["O", 0.9868, 0.4816, 0.9635], ["La", 0.2773, 0.5395, 0.8615], ["N", 0.3311, 0.8494, 0.7735], ["O", 0.6356, 0.26, 0.902], ["O", 0.3282, 0.7674, 0.8383], ["N", 0.1116, 0.8296, 0.8297], ["O", 0.5166, 0.5056, 0.6478], ["N", 0.6556, 0.4696, 0.7634], ["O", 0.0759, 0.5398, 0.8356], ["O", 0.3536, 0.394, 0.9006], ["O", 0.0925, 0.9546, 0.7716], ["La", 0.4835, 0.3143, 0.8669], ["O", 0.2591, 0.2896, 0.7175], ["O", 0.1597, 0.843, 0.6495], ["O", 0.6584, 0.8228, 0.6472], ["O", 0.3474, 0.1693, 0.6491], ["O", 0.8243, 0.1494, 0.6482], ["Hf", 0.6694, 0.7577, 0.8697], ["O", 0.8577, 0.2416, 0.8657], ["O", 0.5289, 0.6559, 0.8328], ["N", 0.9912, 0.5749, 0.7761], ["O", 0.1671, 0.3216, 0.8396], ["La", 0.6865, 0.5942, 0.9309], ["O", 0.9928, 0.4984, 0.6488], ["Hf", 0.2713, 0.9714, 0.7504], ["La", 0.1613, 0.0379, 0.6823], ["O", 0.7999, 0.8413, 0.909], ["O", 0.1775, 0.3477, 0.9635], ["O", 0.1226, 0.781, 0.8962], ["Hf", 0.4937, 0.6504, 0.6753], ["O", 0.941, 0.9948, 0.7066], ["O", 0.5691, 0.766, 0.7735], ["Hf", 0.0864, 0.6429, 0.9314], ["O", 0.7024, 0.0526, 0.9178], ["Hf", 0.5996, 0.3055, 0.7915], ["La", 0.9774, 0.1055, 0.8644], ["La", 0.2234, 0.2343, 0.794], ["O", 0.9763, 0.0006, 0.6481], ["O", 0.8555, 0.5689, 0.7085], ["O", 0.7915, 0.7374, 0.7864], ["O", 0.0342, 0.4425, 0.7206], ["Hf", 0.5726, 0.5896, 0.7904], ["O", 0.8603, 0.6736, 0.9643], ["O", 0.857, 0.8047, 0.8496], ["O", 0.1635, 0.8195, 0.9614], ["O", 0.6606, 0.3207, 0.6488], ["O", 0.5939, 0.3066, 0.7052], ["O", 0.9967, 0.9918, 0.9654], ["Hf", 0.6491, 0.0995, 0.8754], ["O", 0.1106, 0.8524, 0.7175], ["O", 0.8191, 0.6519, 0.6484], ["O", 0.8878, 0.5085, 0.9135], ["Hf", 0.2097, 0.432, 0.7347], ["O", 0.3961, 0.4717, 0.7623], ["La", 0.8944, 0.5885, 0.8601], ["Hf", 0.7834, 0.3052, 0.9341], ["Hf", 0.6958, 0.4914, 0.6767], ["O", 0.6687, 0.8458, 0.9625], ["O", 0.7333, 0.383, 0.8294], ["Hf", 0.162, 0.7086, 0.8031], ["O", 0.9807, 0.0659, 0.8129], ["O", 0.0319, 0.1243, 0.9139], ["O", 0.4864, 0.5068, 0.9632], ["O", 0.3465, 0.6804, 0.9613], ["O", 0.4984, 0.9918, 0.9635], ["O", 0.1881, 0.5491, 0.9121], ["Hf", 0.5045, 0.8633, 0.932], ["Hf", 0.3195, 0.4875, 0.9346], ["N", 0.3342, 0.6536, 0.6515], ["La", 0.1903, 0.0328, 0.9283], ["La", 0.8752, 0.7826, 0.7342], ["O", 0.4988, 0.9971, 0.6469]]}, "definitions": "The barrier for holes is the channel's valence edge less the insulator's, and that for electrons is the insulator's conduction edge less the channel's. By our own rule, the glass's valence edge passes over one filled level for every 20 anions, which in oxides usually puts it 0.2 to 0.7 eV under the highest, and with nitrogen can put it further. Its conduction edge passes over up to as many empty levels that are spread over fewer than ten atoms.", "run_times": ["r²SCAN and HSE06 on the channel's crystal (8 atoms): 8 s on 16 vCPUs (Intel Xeon).", "melt, quench and vibrations of the glass with PET-MAD, 6 runs (95 atoms): 2,082 to 2,188 s each on 4 vCPUs (AMD EPYC).", "r²SCAN relaxation of the glass in the DFT code, 6 runs (95 atoms): 188 to 1,425 s each on 16 vCPUs (AMD EPYC, Intel Xeon).", "levels of the glass in the DFT code, once with HSE06 and twice with dielectric-dependent PBE0, 6 runs (95 atoms): 432 to 1,003 s each on 16 vCPUs (AMD EPYC, Intel Xeon).", "melt and quench of the insulator on the channel with PET-MAD, 10 runs (269 atoms): 1,125 to 1,647 s each on 16 vCPUs (AMD EPYC).", "r²SCAN relaxation of the stack in the DFT code, 10 runs (365 atoms): 278 to 501 s each on 16 vCPUs (Intel Xeon)."]}